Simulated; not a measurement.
{"formula": "CuAlSeS", "space_group": "I2_12_12_1", "property": "Seebeck coefficient against doping and temperature", "of": {"carriers": "holes"}, "method": {"name": "Boltzmann equation at a constant relaxation time, on r²SCAN's bands with spin–orbit coupling", "program": "The DFT code and BoltzTraP2 26.3.1"}, "notes": ["BoltzTraP2 interpolated the bands from 227 k-points that symmetry leaves distinct, and misses further points near the edges by about 1 meV.", "Each mass is that of one parabolic band with as many holes and the same conductivity or Seebeck coefficient.", "The values without an axis are for grains of all orientations side by side.", "While one sign of carrier conducts, the coefficient depends on how the relaxation time changes with energy, and not on its length. The second set of values has scattering in proportion to the density of states, which in doped crystals missed measurements by more, nearly always falling short, and sometimes had the wrong sign.", "Doping only moves the Fermi level in the static crystal's bands, which is crude at 10²¹ per cm³. Phonon drag and polarons are left out, and whether the crystal can be so doped or so heated isn't calculated.", "The remaining notes are on the crystal's structure and ground state.", "r²SCAN puts Cu's and Ag's filled d levels too high, so such a compound's gap is typically 0.6 to 1.1 eV too narrow, and can close."], "caution": "Some of these results are doubtful; see the notes after them.", "structure": {"cell": {"a": 5.447, "b": 5.436, "c": 10.765}, "sites": [["Cu", "4c", 0, 0.25, 0.1395], ["Al", "4c", 0, 0.25, 0.6297], ["Se", "4b", 0.25, 0.4978, 0], ["S", "4a", 0.2614, 0, 0.25]], "relaxed_in": "r²SCAN", "starting_structure": "a calculated one from the Materials Project"}, "values": {"net_doping_per_cm3": [1e+18, 1e+19, 1e+20, 1e+21], "seebeck_coefficient_microvolt_per_K": {"300 K": [569, 376, 210, 111], "600 K": [737, 539, 348, 183], "900 K": [807, 609, 412, 225]}, "seebeck_coefficient_with_scattering_by_density_of_states_microvolt_per_K": {"300 K": [449, 255, 95, 14], "600 K": [595, 398, 209, 68], "900 K": [685, 488, 293, 124]}, "seebeck_coefficient_by_axis_microvolt_per_K": {"a": {"300 K": [579, 384, 213, 111], "600 K": [737, 539, 347, 181], "900 K": [806, 607, 410, 223]}, "b": {"300 K": [596, 401, 227, 120], "600 K": [756, 558, 365, 195], "900 K": [820, 622, 425, 235]}, "c": {"300 K": [545, 352, 193, 101], "600 K": [718, 521, 330, 171], "900 K": [793, 595, 399, 214]}}, "conductivity_over_relaxation_time_1e18_per_ohm_m_s": {"300 K": [0.021, 0.21, 1.9, 15], "600 K": [0.015, 0.15, 1.4, 12], "900 K": [0.011, 0.11, 1.1, 10]}, "conductivity_over_relaxation_time_by_axis_1e18_per_ohm_m_s": {"a": {"300 K": [0.018, 0.17, 1.6, 13], "600 K": [0.013, 0.13, 1.3, 11], "900 K": [0.0098, 0.098, 0.97, 8.9]}, "b": {"300 K": [0.018, 0.18, 1.8, 16], "600 K": [0.016, 0.15, 1.5, 14], "900 K": [0.013, 0.13, 1.3, 12]}, "c": {"300 K": [0.027, 0.26, 2.2, 15], "600 K": [0.016, 0.16, 1.5, 12], "900 K": [0.011, 0.11, 1.1, 9.9]}}, "fermi_level_below_the_valence_band_top_eV": {"300 K": [-0.1, -0.04, 0.03, 0.14], "600 K": [-0.28, -0.16, -0.04, 0.1], "900 K": [-0.51, -0.33, -0.15, 0.04]}, "conductivity_mass_in_electron_masses": {"300 K": [1.4, 1.4, 1.5, 1.9], "600 K": [1.9, 1.9, 2.0, 2.3], "900 K": [2.5, 2.5, 2.5, 2.7]}, "seebeck_mass_in_electron_masses": {"300 K": [1.8, 1.9, 2.2, 4.1], "600 K": [3.3, 3.3, 3.4, 4.1], "900 K": [3.8, 3.8, 3.8, 4.0]}, "highest_power_factor_over_relaxation_time_1e10_W_per_m_K2_s": {"300 K": 18, "600 K": 42, "900 K": 52}, "doping_at_that_power_factor_per_cm3": {"300 K": 1e+21, "600 K": 1e+21, "900 K": 1e+21}, "seebeck_coefficient_at_that_power_factor_microvolt_per_K": {"300 K": 111, "600 K": 183, "900 K": 225}, "gap_of_these_bands_eV": 1.81}, "ground_state": {"method": "r²SCAN", "program": "dft", "energy_above_hull_meV_per_atom": 9, "magnetic_order": "none"}, "notes_on_the_results": {"notes": ["The bands have a gap of 1.81 eV, against a gap of 1.82 eV without spin–orbit coupling.", "Within 0.3 eV of their top, the valence bands have maxima at Γ (one valley), at Γ (one valley, 0.10 eV lower), at the zone-boundary point k = (0.5, 0.5, 0) (2 valleys, 0.17 eV lower) and at Γ (one valley, 0.22 eV lower). Here k is in the reciprocal axes of the conventional cell. Valleys with a barrier of under 15 meV between them count as one.", "The highest power factor is sought among the dopings of 10¹⁷ to 10²¹ per cm³ that give the coefficient the carriers' own sign, and leave the Fermi level within 0.5 eV of the gap. At 300, 600 and 900 K it is still rising at one of those limits."], "on_the_method": {"known_error": "In our only tests with gaps over 1 eV in r²SCAN, on three oxides and TiCoSb, whose gaps reach 2.2 eV, it fell short of all 14 measured coefficients, typically by a third."}}, "run_times": {"this_property": ["r²SCAN+SOC single point with band energies, 3 runs (8 atoms, 72 k-points): from 16 s (bands at 48 k-points) to 23 s (bands at 145 k-points) on 16 vCPUs (AMD EPYC), summing to 59 s.", "BoltzTraP2, band interpolation and Boltzmann transport (8 atoms, 18 bands, 227 irreducible k-points): 6 s on 4 vCPUs (AMD EPYC).", "BoltzTraP2, band interpolation and search for valleys (8 atoms, 18 bands, 227 irreducible k-points): 2 s on 4 vCPUs (AMD EPYC).", "Together these used 16 vCPU-minutes."]}}